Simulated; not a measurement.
{"formula": "YScS3", "space_group": "Pnma", "property": "phonon spectrum", "method": {"name": "harmonic phonons by finite displacements in r²SCAN", "program": "The DFT code for the forces and phonopy 4.13 for the interpolation, with our own scripts for the force constants and sums", "known_error": "In our tests of r²SCAN on insulators without moments, the highest optical frequency at Γ, without any longitudinal shift, was typically 1.3% from the measured one (91 crystals) and the entropy at 298 K 1.2% (62), with nine in ten within about 6 and 4%, but one soft polar mode was 30% too low."}, "notes": ["The force constants are from frozen waves at 8 distinct wavevectors, on a superlattice that is at least 12 Å across.", "The LO–TO splitting is from Born charges and ε∞ found by perturbation theory with r²SCAN.", "The optical frequencies at Γ are without the shift of the longitudinal modes.", "The sums over the modes are given whether or not the crystal survives to each temperature, and leave out anharmonicity and thermal expansion.", "An instability between the calculated wavevectors could be missed, as could a weak one to a uniform strain.", "The Debye temperature is that of a Debye spectrum with the same mean frequency, and can lie far from the usual one, which rests on the sound waves.", "The dispersion's lines are in the reciprocal axes of the conventional cell, and run from Γ up to the wave that doubles the primitive cell. A point with * is interpolated, which is least sure for the lowest branches, and can make a real mode imaginary. At ζ = 0 the longitudinal modes have their shift for that direction.", "Wavevectors q are in the reciprocal axes of the conventional cell.", "The remaining notes are on the crystal's structure and ground state.", "The gap in r²SCAN is typically 20 to 30% too narrow, by our tests."], "values": {"has_imaginary_modes": false, "highest_frequency_cm-1": 408, "optical_frequencies_at_gamma_cm-1": [31, 80, 88, 98, 101, 102, 106, 110, 116, 120, 126, 131, 143, 143, 150, 156, 161, 173, 175, 176, 179, 180, 183, 184, 185, 186, 207, 207, 212, 223, 225, 226, 243, 253, 255, 267, 269, 270, 274, 275, 275, 284, 289, 292, 298, 298, 300, 303, 304, 310, 310, 320, 326, 329, 330, 354, 359], "highest_longitudinal_frequency_at_gamma_cm-1": 408, "frequencies_at_zone_boundary_cm-1": {"q = (1/2, 0, 1/2)": [39, 39, 78, 78, 89, 89, 94, 94, 98, 98, 110, 110, 132, 132, 135, 135, 137, 137, 147, 147, 170, 170, 174, 174, 179, 179, 197, 197, 203, 203, 222, 222, 223, 223, 233, 233, 253, 253, 263, 263, 273, 273, 278, 278, 284, 284, 291, 291, 295, 295, 316, 316, 319, 319, 336, 336, 345, 345, 351, 351], "q = (0, 1/2, 0)": [42, 42, 57, 57, 68, 68, 92, 92, 110, 110, 113, 113, 133, 133, 136, 136, 153, 153, 158, 158, 171, 171, 179, 179, 182, 182, 192, 192, 203, 203, 209, 209, 232, 232, 233, 233, 240, 240, 267, 267, 278, 278, 279, 279, 284, 284, 295, 295, 302, 302, 304, 304, 313, 313, 324, 324, 360, 360, 361, 361], "q = (1/2, 0, 0)": [44, 44, 75, 75, 86, 86, 98, 98, 103, 103, 108, 108, 124, 124, 153, 153, 156, 156, 158, 158, 165, 165, 176, 176, 190, 190, 193, 193, 203, 203, 216, 216, 220, 220, 239, 239, 248, 248, 254, 254, 266, 266, 276, 276, 282, 282, 289, 289, 303, 303, 307, 307, 310, 310, 318, 318, 362, 362, 391, 391], "q = (0, 0, 1/2)": [46, 46, 71, 71, 79, 79, 80, 80, 106, 106, 118, 118, 122, 122, 148, 148, 156, 156, 160, 160, 170, 170, 184, 184, 194, 194, 198, 198, 203, 203, 211, 211, 216, 216, 234, 234, 250, 250, 250, 250, 262, 262, 273, 273, 277, 277, 289, 289, 296, 296, 311, 311, 316, 316, 320, 320, 364, 364, 379, 379], "q = (1/2, 1/2, 0)": [50, 50, 50, 50, 95, 95, 95, 95, 109, 109, 109, 109, 143, 143, 143, 143, 167, 167, 167, 167, 175, 175, 175, 175, 192, 192, 192, 192, 207, 207, 207, 207, 227, 227, 227, 227, 246, 246, 246, 246, 264, 264, 264, 264, 290, 290, 290, 290, 303, 303, 303, 303, 314, 314, 314, 314, 381, 381, 381, 381], "q = (0, 1/2, 1/2)": [62, 62, 66, 66, 85, 85, 93, 93, 93, 93, 100, 100, 146, 146, 155, 155, 158, 158, 167, 167, 168, 168, 186, 186, 188, 188, 195, 195, 195, 195, 221, 221, 224, 224, 228, 228, 244, 244, 246, 246, 263, 263, 265, 265, 277, 277, 290, 290, 302, 302, 305, 305, 316, 316, 322, 322, 370, 370, 378, 378], "q = (1/2, 1/2, 1/2)": [70, 70, 70, 70, 84, 84, 84, 84, 108, 108, 108, 108, 132, 132, 132, 132, 148, 148, 148, 148, 173, 173, 173, 173, 193, 193, 193, 193, 212, 212, 212, 212, 236, 236, 236, 236, 243, 243, 243, 243, 270, 270, 270, 270, 287, 287, 287, 287, 310, 310, 310, 310, 323, 323, 323, 323, 356, 356, 356, 356]}, "dispersion_cm-1": {"(ζ, 0, 0)": {"ζ = 0": [0, 0, 0, 31, 80, 88, 98, 101, 102, 106, 110, 116, 120, 126, 131, 143, 143, 150, 156, 169, 173, 175, 176, 179, 180, 184, 185, 186, 186, 207, 207, 212, 223, 226, 226, 253, 255, 267, 269, 270, 274, 275, 275, 278, 284, 289, 292, 298, 300, 302, 303, 304, 310, 319, 326, 329, 330, 354, 359, 408], "ζ = 1/4*": [38, 42, 42, 65, 80, 91, 93, 95, 101, 110, 111, 117, 121, 132, 137, 142, 143, 147, 154, 163, 164, 171, 171, 174, 186, 190, 196, 200, 202, 207, 209, 214, 215, 224, 227, 251, 253, 257, 261, 262, 264, 273, 277, 281, 285, 288, 288, 297, 298, 299, 302, 303, 312, 315, 321, 323, 344, 364, 371, 403], "ζ = 1/2": [44, 44, 75, 75, 86, 86, 98, 98, 103, 103, 108, 108, 124, 124, 153, 153, 156, 156, 158, 158, 165, 165, 176, 176, 190, 190, 193, 193, 203, 203, 216, 216, 220, 220, 239, 239, 248, 248, 254, 254, 266, 266, 276, 276, 282, 282, 289, 289, 303, 303, 307, 307, 310, 310, 318, 318, 362, 362, 391, 391]}, "(0, ζ, 0)": {"ζ = 0": [0, 0, 0, 31, 80, 88, 98, 101, 102, 106, 113, 120, 126, 126, 131, 143, 143, 150, 156, 161, 173, 175, 176, 179, 183, 184, 185, 186, 195, 207, 207, 223, 225, 226, 230, 243, 253, 255, 267, 270, 274, 275, 275, 278, 284, 289, 298, 298, 300, 303, 304, 309, 310, 319, 326, 329, 330, 354, 359, 373], "ζ = 1/4*": [22, 32, 45, 45, 71, 83, 88, 98, 108, 109, 112, 120, 123, 130, 141, 143, 146, 150, 159, 161, 162, 171, 177, 182, 182, 184, 186, 190, 199, 202, 217, 218, 219, 230, 231, 241, 248, 248, 262, 271, 275, 276, 277, 281, 284, 289, 291, 299, 299, 302, 303, 308, 310, 318, 320, 328, 346, 356, 361, 370], "ζ = 1/2": [42, 42, 57, 57, 68, 68, 92, 92, 110, 110, 113, 113, 133, 133, 136, 136, 153, 153, 158, 158, 171, 171, 179, 179, 182, 182, 192, 192, 203, 203, 209, 209, 232, 232, 233, 233, 240, 240, 267, 267, 278, 278, 279, 279, 284, 284, 295, 295, 302, 302, 304, 304, 313, 313, 324, 324, 360, 360, 361, 361]}, "(0, 0, ζ)": {"ζ = 0": [0, 0, 0, 31, 80, 88, 98, 101, 102, 106, 110, 116, 120, 126, 138, 143, 143, 150, 156, 161, 173, 176, 179, 180, 182, 183, 185, 186, 207, 207, 207, 212, 225, 226, 228, 243, 253, 255, 269, 270, 274, 275, 275, 282, 284, 289, 292, 298, 298, 302, 304, 310, 310, 313, 319, 326, 329, 354, 359, 397], "ζ = 1/4*": [29, 45, 48, 68, 70, 74, 90, 98, 101, 106, 109, 116, 120, 130, 136, 142, 148, 157, 158, 167, 167, 171, 180, 184, 185, 185, 190, 194, 207, 208, 210, 214, 219, 228, 228, 244, 248, 253, 258, 259, 263, 271, 274, 274, 281, 285, 291, 292, 297, 303, 308, 311, 311, 314, 316, 321, 351, 363, 364, 392], "ζ = 1/2": [46, 46, 71, 71, 79, 79, 80, 80, 106, 106, 118, 118, 122, 122, 148, 148, 156, 156, 160, 160, 170, 170, 184, 184, 194, 194, 198, 198, 203, 203, 211, 211, 216, 216, 234, 234, 250, 250, 250, 250, 262, 262, 273, 273, 277, 277, 289, 289, 296, 296, 311, 311, 316, 316, 320, 320, 364, 364, 379, 379]}}, "density_of_states": {"bin_width_cm-1": 25, "percent_of_modes": [0, 2, 4, 7, 7, 7, 9, 9, 9, 7, 9, 10, 11, 1, 5, 2, 0]}, "mean_frequency_cm-1": 210, "mean_frequency_by_element_cm-1": {"Y": 129, "Sc": 220, "S": 233}, "debye_temperature_of_the_mean_frequency_K": 402, "widest_gap_cm-1": 0, "zero_point_energy_meV_per_atom": 39.0, "vibrational_free_energy_meV_per_atom": {"50 K": 39, "100 K": 36, "200 K": 21, "298 K": -4, "600 K": -123, "1000 K": -339}, "vibrational_entropy_J_per_K_mol_atoms": {"50 K": 2.4, "100 K": 8.4, "200 K": 20.1, "298 K": 28.7, "600 K": 45.3, "1000 K": 57.8}, "isochoric_heat_capacity_J_per_K_mol_atoms": {"50 K": 5.0, "100 K": 12.8, "200 K": 20.3, "298 K": 22.7, "600 K": 24.3, "1000 K": 24.7}, "isochoric_specific_heat_at_298_K_J_per_g_K": 0.492, "mean_on_site_force_constant_N_per_m": {"Y": 111, "Sc": 146, "S": 115}, "rms_displacement_along_one_axis_at_298_K_Å": {"Y": 0.102, "Sc": 0.087, "S": 0.097}, "rms_displacement_along_one_axis_at_0_K_Å": {"Y": 0.044, "Sc": 0.046, "S": 0.053}, "rms_displacement_by_axis_at_298_K_Å": {"Y": {"a": 0.08, "b": 0.123, "c": 0.099}, "Sc": {"a": 0.082, "b": 0.087, "c": 0.091}, "S": {"a": 0.088, "b": 0.105, "c": 0.096}}}, "structure": {"cell": {"a": 7.006, "b": 9.522, "c": 6.385}, "sites": [["Y", "4c", 0.0998, 0.25, 0.4601], ["Sc", "4a", 0, 0, 0], ["S", "4c", 0.4518, 0.25, 0.6435], ["S", "8d", 0.1849, 0.5708, 0.6768]], "relaxed_in": "r²SCAN", "starting_structure": "a calculated one from the Materials Project"}, "ground_state": {"method": "r²SCAN", "program": "dft", "energy_above_hull_meV_per_atom": 11, "magnetic_order": "none"}, "notes_on_the_results": {"notes": ["The zone's boundary is listed only where a wave doubles the cell. The softest mode there has 56% of its kinetic energy on Y and 35% on S, and moves the atoms mostly along b. Y moves furthest.", "The spectrum has no gap wider than 6 cm⁻¹."]}, "run_times": {"this_property": ["r²SCAN single point (20 atoms, 64 k-points): 34 s on 4 vCPUs (AMD EPYC).", "r²SCAN single point, 80 runs: from 13 s (20 atoms, 64 k-points) to 47 s (40 atoms, 32 k-points) on 16 vCPUs (AMD EPYC), summing to 44 min.", "r²SCAN DFPT permittivity and Born charges with their ground state (20 atoms, 36 k-points, further k-points of its own for the field's response): 40 s on 16 vCPUs (AMD EPYC).", "phonopy, phonon spectrum and thermal properties from given force constants (20 atoms): 4 s on 4 vCPUs (AMD EPYC).", "phonopy, phonon density of states from given force constants (20 atoms): 2 s on 4 vCPUs (AMD EPYC).", "phonopy, phonon dispersion from given force constants (20 atoms): 1 s on 4 vCPUs (AMD EPYC).", "Together these used 12 vCPU-hours."]}}